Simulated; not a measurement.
{"formula": "IrSbAs", "space_group": "P2_1/c", "property": "Mössbauer parameters", "of": {"nucleus": "193Ir"}, "method": {"name": "r²SCAN", "program": "dft", "known_error": "These runs use's own PAW data, which differ from the ground state's."}, "notes": ["Spin–orbit coupling is left out, which can move the gradients at and beside Ir and Sb. In our tests it moved some heavy elements' by next to nothing, and Bi's in Bi₂Se₃ by over half."], "caution": "The crystal's structure or ground state is in some doubt; see the notes after the results.", "structure": {"cell": {"a": 6.383, "b": 6.344, "c": 6.442, "beta": 113.64}, "sites": [["Ir", "4e", 0.2153, 0.008, 0.204], ["Sb", "4e", 0.3459, 0.6276, 0.1301], ["As", "4e", 0.1524, 0.136, 0.8226]], "relaxed_in": "r²SCAN", "starting_structure": "a calculated one from the Alexandria database"}, "values": {"sites": {"Ir": {"isomer_shift_mm_per_s": -0.35, "quadrupole_splitting_mm_per_s": 2.33, "Vzz_1e21_V_per_m2": 13.7, "asymmetry": 0.79, "Vzz_axis": "at 51° to its shortest bond (to As)"}}}, "ground_state": {"method": "r²SCAN", "program": "dft", "energy_above_hull_meV_per_atom": 0, "magnetic_order": "none"}, "notes_on_the_results": {"notes": ["The parameters are for atoms at rest. Velocities are for the γ ray of 73 keV. The splitting has the sign of eQVzz, for the ground level's tabulated quadrupole moment Q of +751 mb (Stone, IAEA, INDC(NDS)-0833, 2021).", "By Löwdin's projections in the DFT code, Ir's d orbitals hold 8.06 electrons, and dxy + dx²−y² − (dxz + dyz)/2 − dz² is +0.05, with z along the axis of Vzz. These counts move charge from anions to cations, so they compare only between sites with like neighbours, and to about 0.03 electron. A positive imbalance makes Vzz more positive, but uneven p orbitals, which aren't counted, often outweigh it.", "The isomer shift is against Ir metal, from the density at the nucleus by a straight line that is fitted to the measured shifts of 7 sites. So few sites make the known error itself unsure, and five of them are complex ions, which we calculated in salts of our own choice.", "The remaining notes are on the crystal's structure and ground state.", "Without spin–orbit coupling, a narrow gap in r²SCAN of a compound of Sb, Te, Hg or Tl can be too wide as well as too narrow."]}, "run_times": {"this_property": ["r²SCAN single point with electric field gradients (12 atoms, 180 k-points): 32 s on 4 vCPUs (Intel Xeon).", "r²SCAN single point (12 atoms, 180 k-points): 30 s on 4 vCPUs (AMD EPYC).", "Together these used 4.1 vCPU-minutes."]}}